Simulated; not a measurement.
{"formula": "CuFe2(AsO4)2(OH)2", "space_group": "P-1", "property": "band gap", "method": {"name": "HSE06, without phonons or spin–orbit coupling", "program": "dft", "known_error": "In our tests on 44 magnetic insulators of 3d metals, HSE06 missed the measured gap, mostly an edge of absorption, by 0.7 eV on average, and was usually too wide."}, "notes": ["Whether the gap is direct is judged in the zone of the magnetic cell, which is twice as large as the crystal's primitive cell and folds its bands.", "Excitations within a partly filled d shell can absorb light far below this gap.", "The remaining notes are on the crystal's structure and ground state.", "r²SCAN+U can choose the wrong magnetic order, or give one to a crystal that really has none."], "values": {"band_gap_eV": 3.9, "gap_type": "direct", "least_direct_gap_eV": 3.9, "sizes_of_the_largest_moments_within_atomic_spheres_μB": {"Fe": 4.0, "Cu": 0.77, "O": 0.11}}, "structure": {"cell": {"a": 5.143, "b": 5.293, "c": 7.552, "alpha": 102.77, "beta": 104.02, "gamma": 102.44}, "sites": [["Cu", "1a", 0, 0, 0], ["Fe", "2i", 0.2267, 0.5915, 0.2237], ["H", "2i", 0.2648, 0.3369, 0.8738], ["As", "2i", 0.3182, 0.794, 0.6913], ["O", "2i", 0.0314, 0.7616, 0.772], ["O", "2i", 0.1206, 0.3327, 0.9372], ["O", "2i", 0.2085, 0.7889, 0.4629], ["O", "2i", 0.4411, 0.5295, 0.715], ["O", "2i", 0.4464, 0.911, 0.1709]], "relaxed_in": "r²SCAN+U (U = 2.5 eV on Fe)", "starting_structure": "a measured one from the Crystallography Open Database"}, "ground_state": {"method": "r²SCAN+U", "program": "dft", "energy_above_hull_meV_per_atom": 0, "band_gap_eV": 1.95, "magnetic_order": "antiferromagnetic"}, "run_times": {"this_property": ["HSE06 single point with band energies (34 atoms, 24 k-points, bands at 4 k-points, spin-polarised): 1.8 min on 16 vCPUs (AMD EPYC)."]}}